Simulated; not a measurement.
{"formula": "SrHPO3·H2O", "space_group": "P2_1/c", "property": "phonon spectrum", "method": {"name": "harmonic phonons by finite displacements in r²SCAN+rVV10", "program": "The DFT code for the forces and phonopy 4.13 for the interpolation, with our own scripts for the force constants and sums", "known_error": "In our tests of r²SCAN on insulators without moments, the highest optical frequency at Γ, without any longitudinal shift, was typically 1.3% from the measured one (91 crystals) and the entropy at 298 K 1.2% (62), with nine in ten within about 6 and 4%, but one soft polar mode was 30% too low."}, "notes": ["The force constants are from frozen waves at 8 distinct wavevectors, on a superlattice that is at least 14 Å across.", "The LO–TO splitting is from Born charges and ε∞ found by perturbation theory with r²SCAN.", "The optical frequencies at Γ are without the shift of the longitudinal modes.", "The sums over the modes are given whether or not the crystal survives to each temperature, and leave out anharmonicity and thermal expansion.", "An instability between the calculated wavevectors could be missed, as could a weak one to a uniform strain.", "The Debye temperature is that of a Debye spectrum with the same mean frequency, and can lie far from the usual one, which rests on the sound waves.", "The dispersion's lines are in the reciprocal axes of the conventional cell, and run from Γ up to the wave that doubles the primitive cell. A point with * is interpolated, which is least sure for the lowest branches, and can make a real mode imaginary. At ζ = 0 the longitudinal modes have their shift for that direction. Only the lowest and the highest modes are listed, and … stands for the rest.", "Wavevectors q are in the reciprocal axes of the conventional cell.", "The remaining notes are on the crystal's structure and ground state.", "The gap in r²SCAN+rVV10 is typically 20 to 30% too narrow, by our tests."], "caution": "Some of these results are doubtful; see the notes after them.", "structure": {"cell": {"a": 7.387, "b": 7.031, "c": 8.178, "beta": 107.97}, "sites": [["Sr", "4e", 0.1284, 0.1464, 0.3414], ["H", "4e", 0.3052, 0.0476, 0.7242], ["H", "4e", 0.4001, 0.7453, 0.5005], ["H", "4e", 0.4942, 0.1233, 0.7022], ["P", "4e", 0.2302, 0.6599, 0.5069], ["O", "4e", 0.0725, 0.6891, 0.9564], ["O", "4e", 0.1818, -0.0017, 0.8716], ["O", "4e", 0.269, 0.5905, 0.6904], ["O", "4e", 0.3546, 0.1319, 0.6522]], "relaxed_in": "r²SCAN+rVV10", "starting_structure": "a measured one from the Crystallography Open Database"}, "values": {"has_imaginary_modes": null, "highest_frequency_cm-1": 3448, "optical_frequencies_at_gamma_cm-1": [60, 67, 77, 88, 90, 90, 92, 107, 115, 116, 123, 124, 129, 129, 134, 134, 135, 142, 150, 162, 178, 180, 186, 186, 193, 193, 195, 198, 203, 218, 224, 226, 227, 233, 240, 242, 251, 257, 262, 263, 271, 312, 313, 323, 324, 445, 447, 449, 456, 487, 494, 508, 511, 559, 565, 587, 591, 651, 654, 657, 662, 737, 749, 757, 773, 831, 846, 854, 876, 991, 992, 992, 993, 996, 997, 1000, 1005, 1052, 1053, 1054, 1054, 1056, 1060, 1074, 1084, 1103, 1108, 1128, 1151, 1667, 1671, 1674, 1682, 2438, 2440, 2441, 2442, 3290, 3292, 3299, 3310, 3410, 3415, 3416, 3417], "highest_longitudinal_frequency_at_gamma_cm-1": 3448, "frequencies_at_zone_boundary_cm-1": {"q = (1/2, 0, 0)": [13, 43, 69, 75, 76, 94, 95, 98, 99, 105, 105, 107, 118, 122, 127, 128, 128, 136, 145, 146, 147, 147, 163, 165, 166, 180, 183, 187, 194, 199, 201, 204, 219, 219, 226, 236, 239, 240, 241, 248, 256, 262, 263, 283, 312, 319, 319, 320, 443, 447, 448, 458, 488, 492, 507, 513, 565, 580, 587, 598, 654, 658, 666, 666, 738, 749, 756, 776, 832, 846, 854, 876, 991, 992, 993, 994, 997, 999, 1004, 1005, 1053, 1054, 1054, 1056, 1058, 1061, 1080, 1083, 1112, 1115, 1127, 1142, 1667, 1670, 1677, 1680, 2441, 2441, 2441, 2444, 3291, 3292, 3296, 3350, 3412, 3416, 3419, 3432], "q = (0, 1/2, 0)": [39, 39, 58, 58, 68, 68, 93, 93, 101, 101, 113, 113, 119, 119, 127, 127, 133, 133, 138, 138, 148, 148, 178, 178, 182, 182, 186, 186, 188, 188, 212, 212, 217, 217, 225, 225, 236, 236, 249, 249, 260, 260, 271, 271, 313, 313, 322, 322, 447, 447, 454, 454, 490, 490, 511, 511, 565, 565, 589, 589, 655, 655, 662, 662, 745, 745, 758, 758, 844, 844, 863, 863, 990, 990, 995, 995, 997, 997, 1000, 1000, 1053, 1053, 1055, 1055, 1062, 1062, 1103, 1103, 1120, 1120, 1135, 1135, 1671, 1671, 1677, 1677, 2440, 2440, 2442, 2442, 3294, 3294, 3300, 3300, 3413, 3413, 3419, 3419], "q = (0, 1/2, 1/2)": [46, 46, 69, 69, 86, 86, 91, 91, 106, 106, 110, 110, 121, 121, 122, 122, 136, 136, 142, 142, 156, 156, 164, 164, 183, 183, 184, 184, 192, 192, 198, 198, 222, 222, 223, 223, 246, 246, 250, 250, 258, 258, 259, 259, 314, 314, 323, 323, 447, 447, 452, 452, 503, 503, 504, 504, 564, 564, 589, 589, 654, 654, 662, 662, 752, 752, 754, 754, 848, 848, 862, 862, 990, 990, 994, 994, 998, 998, 1001, 1001, 1053, 1053, 1055, 1055, 1068, 1068, 1079, 1079, 1108, 1108, 1164, 1164, 1673, 1673, 1676, 1676, 2440, 2440, 2441, 2441, 3298, 3298, 3298, 3298, 3415, 3415, 3418, 3418], "q = (1/2, 0, 1/2)": [46, 46, 60, 60, 82, 82, 88, 88, 96, 96, 101, 101, 114, 114, 120, 120, 132, 132, 136, 136, 161, 161, 169, 169, 184, 184, 190, 190, 198, 198, 200, 200, 221, 221, 224, 224, 241, 241, 251, 251, 255, 255, 275, 275, 309, 309, 323, 323, 445, 445, 452, 452, 499, 499, 506, 506, 571, 571, 593, 593, 657, 657, 661, 661, 748, 748, 771, 771, 837, 837, 869, 869, 991, 991, 994, 994, 998, 998, 1005, 1005, 1054, 1054, 1055, 1055, 1059, 1059, 1079, 1079, 1120, 1120, 1136, 1136, 1669, 1669, 1679, 1679, 2441, 2441, 2442, 2442, 3291, 3291, 3312, 3312, 3410, 3410, 3431, 3431], "q = (0, 0, 1/2)": [51, 51, 59, 59, 73, 73, 92, 92, 98, 98, 113, 113, 116, 116, 124, 124, 133, 133, 138, 138, 147, 147, 173, 173, 181, 181, 184, 184, 191, 191, 206, 206, 219, 219, 233, 233, 245, 245, 250, 250, 254, 254, 260, 260, 312, 312, 330, 330, 446, 446, 451, 451, 499, 499, 509, 509, 562, 562, 590, 590, 654, 654, 658, 658, 754, 754, 762, 762, 837, 837, 872, 872, 990, 990, 993, 993, 996, 996, 1005, 1005, 1053, 1053, 1056, 1056, 1059, 1059, 1077, 1077, 1110, 1110, 1174, 1174, 1669, 1669, 1680, 1680, 2439, 2439, 2442, 2442, 3291, 3291, 3310, 3310, 3414, 3414, 3422, 3422], "q = (1/2, 1/2, 1/2)": [63, 63, 64, 64, 80, 80, 80, 80, 99, 99, 115, 115, 119, 119, 122, 122, 137, 137, 138, 138, 161, 161, 163, 163, 185, 185, 188, 188, 193, 193, 198, 198, 225, 225, 226, 226, 236, 236, 242, 242, 263, 263, 269, 269, 309, 309, 324, 324, 445, 445, 452, 452, 501, 501, 504, 504, 565, 565, 595, 595, 654, 654, 668, 668, 750, 750, 756, 756, 848, 848, 862, 862, 991, 991, 993, 993, 998, 998, 999, 999, 1054, 1054, 1055, 1055, 1064, 1064, 1087, 1087, 1120, 1120, 1135, 1135, 1672, 1672, 1676, 1676, 2440, 2440, 2442, 2442, 3299, 3299, 3300, 3300, 3411, 3411, 3426, 3426], "q = (1/2, 1/2, 0)": [65, 65, 77, 77, 86, 86, 92, 92, 102, 102, 115, 115, 120, 120, 122, 122, 135, 135, 142, 142, 152, 152, 165, 165, 177, 177, 184, 184, 191, 191, 212, 212, 221, 221, 229, 229, 237, 237, 243, 243, 251, 251, 276, 276, 313, 313, 318, 318, 445, 445, 454, 454, 490, 490, 512, 512, 565, 565, 595, 595, 654, 654, 669, 669, 745, 745, 758, 758, 844, 844, 864, 864, 991, 991, 993, 993, 997, 997, 1000, 1000, 1053, 1053, 1054, 1054, 1061, 1061, 1098, 1098, 1116, 1116, 1131, 1131, 1671, 1671, 1676, 1676, 2440, 2440, 2443, 2443, 3292, 3292, 3312, 3312, 3414, 3414, 3421, 3421]}, "dispersion_cm-1": {"(ζ, 0, 0)": {"ζ = 0": [0, 0, 0, 60, 67, 77, 88, 90, 92, 95, 107, 115, 116, 123, 125, 129, 132, "…", 3352, 3410, 3416, 3417, 3433], "ζ = 1/4*": [8, 29, 50, 64, 77, 84, 87, 94, 98, 101, 104, 113, 116, 121, 121, "…", 3351, 3411, 3416, 3418, 3433], "ζ = 1/2": [13, 43, 69, 75, 76, 94, 95, 98, 99, 105, 105, 107, 118, 122, 127, 128, 128, "…", 3350, 3412, 3416, 3419, 3432]}, "(0, ζ, 0)": {"ζ = 0": [0, 0, 0, 60, 67, 77, 88, 90, 91, 92, 110, 115, 116, 125, 129, 129, 133, "…", 3310, 3410, 3415, 3417, 3423], "ζ = 1/4*": [16, 29, 58, 62, 64, 76, 84, 92, 96, 99, 111, 111, 114, 117, 119, "…", 3307, 3411, 3415, 3417, 3422], "ζ = 1/2": [39, 39, 58, 58, 68, 68, 93, 93, 101, 101, 113, 113, 119, 119, 127, 127, 133, 133, 138, 138, 148, 148, 178, 178, 182, 182, 186, 186, 188, 188, "…", 2442, 2442, 3294, 3294, 3300, 3300, 3413, 3413, 3419, 3419]}, "(0, 0, ζ)": {"ζ = 0": [0, 0, 0, 60, 67, 77, 88, 90, 92, 97, 107, 115, 116, 123, 125, 129, 129, "…", 3323, 3410, 3416, 3417, 3427], "ζ = 1/4*": [26, 30, 54, 67, 69, 76, 83, 86, 97, 101, 104, 115, 117, 120, 123, "…", 3319, 3412, 3416, 3418, 3425], "ζ = 1/2": [51, 51, 59, 59, 73, 73, 92, 92, 98, 98, 113, 113, 115, 115, 124, 124, 133, 133, 138, 138, 147, 147, 173, 173, 181, 181, 184, 184, 191, 191, "…", 2442, 2442, 3291, 3291, 3310, 3310, 3414, 3414, 3422, 3422]}}, "density_of_states": {"bin_width_cm-1": 200, "percent_of_modes": [28, 16, 11, 7, 10, 13, 0, 0, 4, 0, 0, 0, 4, 0, 0, 0, 4, 4]}, "mean_frequency_cm-1": 814, "mean_frequency_by_element_cm-1": {"Sr": 133, "H": 1607, "P": 586, "O": 447}, "debye_temperature_of_the_mean_frequency_K": 1561, "widest_gap_cm-1": 845, "branch_groups": [{"branches": 44, "range_cm-1": [0, 283], "kinetic_energy_percent": {"O": 59, "Sr": 27, "P": 11}}, {"branches": 4, "range_cm-1": [309, 331], "kinetic_energy_percent": {"O": 84}}, {"branches": 4, "range_cm-1": [443, 458], "kinetic_energy_percent": {"O": 84, "P": 13}}, {"branches": 4, "range_cm-1": [487, 513], "kinetic_energy_percent": {"O": 84, "P": 13}}, {"branches": 4, "range_cm-1": [559, 598], "kinetic_energy_percent": {"O": 55, "P": 39}}, {"branches": 4, "range_cm-1": [651, 671], "kinetic_energy_percent": {"H": 93}}, {"branches": 4, "range_cm-1": [737, 776], "kinetic_energy_percent": {"H": 95}}, {"branches": 4, "range_cm-1": [831, 877], "kinetic_energy_percent": {"H": 92}}, {"branches": 8, "range_cm-1": [989, 1009], "kinetic_energy_percent": {"H": 47, "O": 46}}, {"branches": 12, "range_cm-1": [1052, 1186], "kinetic_energy_percent": {"O": 39, "H": 32, "P": 29}}, {"branches": 4, "range_cm-1": [1667, 1682], "kinetic_energy_percent": {"H": 94}}, {"branches": 4, "range_cm-1": [2438, 2445], "kinetic_energy_percent": {"H": 97}}, {"branches": 4, "range_cm-1": [3290, 3359], "kinetic_energy_percent": {"H": 94}}, {"branches": 4, "range_cm-1": [3410, 3448], "kinetic_energy_percent": {"H": 94}}], "zero_point_energy_meV_per_atom": 151.4, "vibrational_free_energy_meV_per_atom": {"50 K": 151, "100 K": 150, "200 K": 141, "298 K": 127, "600 K": 58, "1000 K": -79}, "vibrational_entropy_J_per_K_mol_atoms": {"50 K": 1.5, "100 K": 4.9, "200 K": 11.1, "298 K": 16.1, "600 K": 27.5, "1000 K": 37.7}, "isochoric_heat_capacity_J_per_K_mol_atoms": {"50 K": 3.0, "100 K": 6.9, "200 K": 11.1, "298 K": 13.9, "600 K": 18.7, "1000 K": 21.3}, "isochoric_specific_heat_at_298_K_J_per_g_K": 0.673, "mean_on_site_force_constant_N_per_m": {"Sr": 119, "H": 220, "P": 987, "O": 379}, "rms_displacement_along_one_axis_at_298_K_Å": null, "rms_displacement_along_one_axis_at_0_K_Å": null, "rms_displacement_by_axis_at_298_K_Å": null}, "ground_state": {"method": "r²SCAN+rVV10", "program": "dft", "energy_above_hull_meV_per_atom": 28, "magnetic_order": "none"}, "notes_on_the_results": {"notes": ["The mode of 13 cm⁻¹ at q = (1/2, 0, 0) is within the calculation's noise of zero, and so might be imaginary.", "The zone's boundary is listed only where a wave doubles the cell. The softest mode there has 49% of its kinetic energy on Sr, 33% on O and 17% on P, and moves the atoms mostly along b.", "A mode at Γ or on the zone's boundary is too soft, beside the calculation's noise, to be sure of its frequency or that it's real, so the displacements are unsettled and may be far off, and the sums at 50 to 200 K are less sure than the rest."]}, "run_times": {"this_property": ["r²SCAN+rVV10 single point, 247 runs: from 8 s (36 atoms, 32 k-points) to 28 s (72 atoms, 16 k-points) on 16 vCPUs (AMD EPYC), summing to 71 min.", "r²SCAN DFPT permittivity and Born charges with their ground state (36 atoms, 24 k-points, further k-points of its own for the field's response): 21 s on 16 vCPUs (AMD EPYC).", "phonopy, phonon spectrum and thermal properties from given force constants (36 atoms): 12 s on 4 vCPUs (AMD EPYC).", "phonopy, phonon density of states from given force constants (36 atoms): 5 s on 4 vCPUs (AMD EPYC).", "phonopy, phonon dispersion from given force constants (36 atoms): 2 s on 4 vCPUs (AMD EPYC).", "Together these used 19 vCPU-hours."]}}